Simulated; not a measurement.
{"formula": "Cu2Au7Ga2", "space_group": "C2/m", "property": "optical response and colour of a metal", "method": {"name": "r²SCAN", "program": "dft", "known_error": "In our tests on 21 metals, its reflectance near 633 nm missed the measured one by 4 percentage points in the median, but by 19 to 28 in copper, TiN and AuAl₂, and in an earlier test by 38 in VN."}, "notes": ["The spectrum is that of independent particles, without local fields or spin–orbit coupling. The free electrons' damping isn't calculated, but taken as 0.1 eV. The transitions between bands are smeared by 0.1 eV, and their lifetimes, which would smooth peaks and dips, are left out.", "A reflectance is a flat surface's at normal incidence, and the colour is that of its mirror reflection in daylight. They and ε are means over polarisations. The film is free-standing and has that mean ε, and the sunlight is AM1.5G. The sphere is far smaller than the wavelength, and a value for a range is a mean over photon energy.", "r²SCAN puts the filled d bands of Au too high, so any transitions from them begin too low, in a true metal by some tenths of an eV.", "The lowest plasmon is taken as the first energy at which ε₁ rises through zero with an ε₂ under 2, or under 5 if that zero is sharp."], "values": {"unscreened_plasma_energy_of_free_electrons_eV": 6.16, "least_unscreened_plasma_energy_over_polarisations_eV": 5.89, "polarisation_of_plasmon_and_onset": "none, as they are those of the mean ε", "lowest_plasmon_eV": null, "interband_onset_eV": null, "reflectance_percent": {"450 nm": 57, "550 nm": 67, "633 nm": 77, "650 nm": 78}, "permittivity_at_633_nm": {"ε1": -16, "ε2": 11}, "interband_ε2": {"0.5 eV": 119, "0.75 eV": 72, "1 eV": 47, "1.25 eV": 28, "1.5 eV": 17, "2 eV": 9.7, "3 eV": 8.7, "5 eV": 5.6}, "plasmonic_quality_−ε1/ε2_at_633_nm": 1.5, "colour_CIELAB": {"L*": 86, "a*": 4, "b*": 10, "C*": 11}, "sunlight_absorbed_by_an_opaque_piece_percent": 24, "daylight_through_a_10_nm_film_percent": 35, "width_of_hyperbolic_range_eV": 0.0, "absorption_of_a_small_sphere_in_water_um2_per_um3": {"400 to 700 nm": 22, "700 to 1350 nm": 2.3}, "mean_interband_ε2_from_800_to_2500_nm": 51}, "structure": {"cell": {"a": 7.801, "b": 8.527, "c": 5.862, "beta": 109.18}, "sites": [["Cu", "4g", 0, 0.2449, 0], ["Au", "2c", 0, 0, 0.5], ["Au", "4i", 0.3941, 0, 0.719], ["Au", "8j", 0.1733, 0.2852, 0.6872], ["Ga", "4i", 0.1811, 0, 0.9899]], "relaxed_in": "r²SCAN", "starting_structure": "a calculated one from the Alexandria database"}, "ground_state": {"method": "r²SCAN", "program": "dft", "energy_above_hull_meV_per_atom": 85, "magnetic_order": "none"}, "notes_on_the_results": {"notes": ["The free electrons' plasma energy is 6.16 eV (6.5 along b, 6.1 nearly perpendicular to the ab plane and 5.9 at 10° from a). The mean ε₁ first rises through zero at 10.02 eV, but with an ε₂ of 2.4 that is too damped to count as a plasmon. With such a loss a zero counts only if its width is under a fifth of its energy, and this one's width is more than that energy. The mean ε has no plasmon up to 21 eV.", "The mean ε₂ of the transitions between bands is already over 1 at 0.3 eV, the lowest energy that is looked at, so no onset is given.", "At 633 nm, depending on the polarisation, the reflectance runs from 75 to 80%, a contrast of 5 points.", "The absorption of a small sphere of it in water has no strong, clear peak between 0.5 and 5 eV, but rises to 80 μm² per μm³ by 5 eV. The sphere's plasmon needs ε₁ near −3.5 and a small ε₂."]}, "run_times": {"this_property": ["r²SCAN single point with independent-particle optics (11 atoms, 324 k-points, 155 bands, k·p interpolation between the k-points): 33 s on 16 vCPUs (AMD EPYC)."]}}